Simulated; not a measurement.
{"film": "amorphous InGaZnO₄ of low density (5.53 g/cm³)", "defect": "one N in place of an O", "series": "N atoms in place of O in amorphous InGaZnO₄ of low density (5.53 g/cm³), from site to site", "method": "Plane-wave PAW DFT in our DFT code, at the one k-point (¼, ¼, ¼) and at the film's own fixed lattice. r²SCAN found the structures, with the middle of a smooth cutoff at 330 eV in the searches and then at 540 eV. HSE06, DD-PBE0 and HISS are single points at those structures, at 510 eV. DD-PBE0 has 1/ε∞ = 0.292 of exact exchange, by the film's calculated ε∞, and HISS is a double range-separated hybrid. An even number of electrons was relaxed without spin, and then tested for a lower magnetic state in r²SCAN, but not in the hybrids. \"HSE06, relaxed\" is no single point, but has each structure converged again in HSE06. At each charge DFT relaxed starting structures about the site. Where a first round of those gave a form of the wanted sort, with an even number of electrons, a learned potential proposed more. The lowest form of that sort was taken, which needn't be the lowest in the cell. Where hops were searched, it then settled, step by step, into any lower minimum that it reaches with its charge kept, either over less than 0.2 eV or, if that minimum is no hop away, by a way no higher than its lowest hop. The film wasn't annealed about it. At −1 it's the ion N³⁻ at the chosen O's site, or within 2.5 Å of it. At 0 that N has one hole, and at +1 it's bonded to a neighbouring O, wherever the two then lie. A lone N with two holes, or one that is bonded to several O, wasn't searched. A single hole counts as trapped if two atoms have at least 0.45 of its spin in r²SCAN, by Hirshfeld's moments. r²SCAN tends to spread a hole, and to distort the film too little about it. It may find none where a hybrid would, and the hybrids' single points may bind one too weakly. That, or a missed form, would make the correlation energy U too low. A formation energy has the Fermi level at the same method's conduction edge, counts N from ½N₂ and O from ½O₂ at rest, and has Kumagai and Oba's correction for a charge's images. A level (q/q′) is the Fermi level at which those charges' lowest forms tie. Unless they say otherwise, levels are counted from the same method's conduction edge in the perfect cell, with its atoms at rest, so a positive one is in the band. The valence edge is that cell's highest filled level, and a level under it means that the holes would rather be in the band. Two charges' forms may lie at different places, and what is calculated from both then includes the energy of that move. The edges are from a 2×2×2 mesh through Γ. Electrons that spread over more than a quarter of the atoms are the band's, and give no value. Atoms' charges and spins, lengths and harmonic wavenumbers are r²SCAN's, the last with all but the defect's own atoms held. A free energy adds the ideal gases, those atoms' modes and an O₂'s spin states, less the chosen O's three modes for each O of the film that those atoms include or replace, and no other change in the film's vibrations or edges. To see whether the glass itself had relaxed, each of r²SCAN's forms was undone and relaxed, which can miss a gain. A form one hop away wasn't, and may include one. It's the end of a hop that was recorded, and others may end lower. In, Ga and Zn count as bonded to O, F or N within 2.65, 2.35 and 2.5 Å, and to Cl within 0.35 more. Two anions are bonded within 2.1 Å, or 2.3 with Cl. A metal's count of O leaves out an added O₂. Its bond to O is broken or made if it passes that length by 0.15 Å on both sides. Coordinates are in Å from the middle of the defect's anions, or from the O that has most of a lone hole, as are a form's distances to the chosen site and to other forms. The film's change leaves out any atom that is added or taken out, with its bonds.", "film's_making": "The film is modelled by 8 cubic, periodic and stoichiometric cells of 168 atoms, with no surface and no hydrogen of their own. A learned potential cooled each from a melt, at 10 K/ps from 1,900 to 700 K, in a swollen box that it then released, which left it less dense, with wider voids. r²SCAN relaxed the cells to zero pressure, though a cube keeps a shear stress of about 1 GPa, and aged them: it put a vacancy (neutral, and +2) or a proton at each O, or a hydride beside each metal atom, relaxed, undid that and relaxed again, and kept any form that was over 0.04 eV lower with no O–O or metal–metal bond. A wider search can still find lower ones. A sputtered or ALD film isn't made so, and its structure may differ.", "known_errors": "At 30 sites of ten such defects in three compositions, r²SCAN's search was repeated with up to twice the starts and other random shakes. Of their 55 forms, 51 kept their energy within 0.05 eV. The other four differed by 0.3 to 0.5 eV (20 to 35% of r²SCAN's mean gap), two each way, so a search can miss a lower form. In cells four times as large, relaxed again in r²SCAN at the lower cutoff and with no new search, 55 formation energies moved by 0.13 eV, and 39 levels by 0.12 (root mean squares; both about 9% of that gap). Those of charged added O, of two holes and of two trapped electrons moved by up to 0.5. At the same structures, 16 r²SCAN levels differed in VASP by 0.04 eV, and 47 formation energies by 0.08 (root mean squares; 3 and 6% of that gap). From each method's conduction edge, 27 two-electron levels of added O, and of N, F or Cl in an O's place, lay on average 0.60 eV higher in r²SCAN than in the RPA with G₀W₀'s edge, and 0.42 higher in HSE06 (20 and 14% of G₀W₀'s gap). DD-PBE0's and HISS's differed from the RPA's by 2 and 4% of it (root mean squares).", "lab_check": "No energy or level of this defect in an amorphous film was compared with a measurement, so those and their trends with composition are unchecked. In crystals, the enthalpies of making Zn₃N₂, GaN and InN from their metals' oxides and N₂, with O₂ given off, were compared with measured ones, at 298 K and with r²SCAN's harmonic modes. HSE06's were 8% too low (0.39 eV for each N; a root mean square), which misses our bar of 0.2 eV, DD-PBE0's 8%, r²SCAN's 6% and HISS's 3%. HSE06's changes between metals were off by 22% of the measured changes, within our bar of 50%. In crystalline ZnO, the (0/−1) level's depth under the conduction edge was compared with a measured optical threshold. HSE06's was 45% too shallow (0.95 eV), which misses our bar of 0.3 eV, r²SCAN's 72%, DD-PBE0's 30% and HISS's 27%, though a threshold can overstate a level's depth. There HSE06 puts most of the neutral form's hole on N, as is observed. The level's change between oxides is unchecked. HSE06's gap of amorphous InGaZnO₄ is 21% under measured ones, and DD-PBE0's and HISS's are 8 to 9% over.", "cell": {"atoms": "In24 Ga24 Zn24 O96", "side_Å": 13.16, "film's_density_g/cm³": 5.53}, "site": "cell 4, site 130 (In2GaZn), an O that was chosen at random, apart from its cell's others", "that_O_in_the_perfect_film": {"its_metals_(and_how_many_O_each_has)": "Ga at 1.86 Å (4 O), Zn at 1.94 Å (4 O), In at 2.32 Å (6 O), In at 2.40 Å (6 O)", "Bader_charge_e": -1.31, "electron's_potential_energy_over_the_mean_at_O_eV": -0.0, "atoms_within_3.5_Å_of_it_xyz": "O 0.00 0.00 0.00; Ga -0.78 1.58 -0.61; Zn 0.46 -1.54 -1.08; In 2.05 1.04 -0.27; In -1.48 0.06 1.88; O -1.20 2.13 1.09; O 2.22 -0.67 -1.58; O 0.74 2.41 -1.27; O -0.47 -1.79 2.23; O -1.96 1.23 -1.97; O 1.86 1.63 1.79; O 1.49 -2.80 0.17; O -3.21 0.12 0.58; Ga 1.22 -2.29 2.00; O -0.50 -2.48 -2.41"}, "cell's_gap_eV": {"r²SCAN": 1.46, "HSE06": 2.6, "DD-PBE0": 3.71, "HISS": 3.5, "HSE06, relaxed": 2.68}, "calculated_static_permittivity_in_the_correction": 11.0, "charges": [{"charge": "+1", "starting_structures": "33", "it_is": "N bonded to an O", "bonds": ["O–N at 1.513 Å"], "its_anions": [{"atom": "O", "its_metals_(and_how_many_O_each_has)": "Ga at 1.90 Å (4 O), In at 2.32 Å (6 O)", "Bader_charge_e": -0.88}, {"atom": "N", "its_metals_(and_how_many_O_each_has)": "Ga at 1.92 Å (3 O), Zn at 1.94 Å (3 O), In at 2.29 Å (5 O)", "Bader_charge_e": -0.91}], "from_the_chosen_site_Å": 0.89, "film's_change": {"furthest_move": "O by 1.33 Å", "move_over_0.5_Å": "2 O and 1 In", "bonds_broken": "1 Zn–O", "bonds_made": "1 In–O and 2 Zn–O"}, "atoms_within_3.5_Å_xyz": "O -0.19 -0.30 0.67; N 0.19 0.30 -0.67; Ga 1.21 -1.52 1.08; Zn 0.59 -1.07 -1.98; Ga -0.74 1.90 -1.19; In -1.92 0.97 1.54; In 2.12 1.51 -0.94; O 1.54 -2.30 -0.63; O -1.19 2.65 0.43; O 1.93 2.19 1.14; O 2.37 -0.18 -2.33; O -0.50 1.48 2.97; O -3.31 0.75 -0.08; O 2.49 -0.70 2.24; O 0.72 2.84 -1.89", "its_own_atoms'_wavenumbers_cm⁻¹": [812, 688, 523, 408, 344, 212], "highest_filled_Kohn–Sham_level,_where_it's_over_the_valence_edge_and_lies_at_the_defect,_from_the_conduction_edge_eV": {"r²SCAN": -1.1, "HSE06": -2.12, "DD-PBE0": -3.21, "HISS": -3.0}, "formation_energy_eV": {"r²SCAN": 5.8, "HSE06": 5.99, "DD-PBE0": 6.54, "HISS": 6.7}, "of_which_the_images'_correction_in_r²SCAN_eV": 0.07, "to_add_for_a_free_energy_eV": {"against": "1 bar of N₂ and 0.2 bar of O₂"}}, {"charge": "0", "starting_structures": "7, of which 1 shared their charge with a band, or had no bond to hold it", "its_anions": [{"atom": "N", "its_metals_(and_how_many_O_each_has)": "Ga at 1.88 Å (3 O), Zn at 1.89 Å (3 O), In at 2.20 Å (5 O)", "Bader_charge_e": -1.18, "spin": 0.73}], "atoms_with_at_least_0.1_of_the_hole's_spin": [{"atom": "N", "its_metals_(and_how_many_O_each_has)": "Ga at 1.88 Å (3 O), Zn at 1.89 Å (3 O), In at 2.20 Å (5 O)", "Bader_charge_e": -1.18, "spin": 0.73, "is_the_defect's_own_atom": true}], "from_the_chosen_site_Å": 0.24, "film's_change": {"furthest_move": "In by 0.45 Å", "bonds_made": "1 In–O"}, "atoms_within_3.5_Å_xyz": "N 0.00 0.00 0.00; Ga -0.93 1.58 -0.42; Zn 0.35 -1.59 -0.97; In 1.91 1.08 -0.13; O 2.13 -0.68 -1.47; O 0.55 2.49 -1.09; O -1.37 2.15 1.28; O -0.71 -1.55 2.35; In -1.96 0.32 2.32; O -2.15 1.33 -1.79; O 1.33 -2.78 0.36; O 1.74 1.75 1.95; Ga 0.97 -2.14 2.14; O -0.59 -2.55 -2.30", "formation_energy_eV": {"r²SCAN": 4.85, "HSE06": 4.96, "DD-PBE0": 4.97, "HISS": 5.05, "HSE06, relaxed": 4.95}}, {"charge": "−1", "starting_structures": "21", "it_is": "a nitride ion", "its_anions": [{"atom": "N", "its_metals_(and_how_many_O_each_has)": "Ga at 1.88 Å (3 O), Zn at 1.89 Å (3 O), In at 2.19 Å (5 O), In at 2.23 Å (5 O)", "Bader_charge_e": -1.58}], "from_the_chosen_site_Å": 0.05, "film's_change": {"furthest_move": "In by 0.19 Å"}, "atoms_within_3.5_Å_xyz": "N 0.00 0.00 0.00; Ga -0.77 1.58 -0.66; Zn 0.40 -1.47 -1.12; In -1.35 0.02 1.73; In 1.97 1.02 -0.28; O -1.21 2.23 1.03; O 2.24 -0.68 -1.66; O 0.72 2.46 -1.36; O -0.42 -1.86 2.30; O 1.90 1.73 1.79; O -2.00 1.38 -2.04; O 1.50 -2.82 0.11; Ga 1.25 -2.29 1.93; O -3.26 0.19 0.56; Zn 0.26 2.47 2.44", "its_own_atoms'_wavenumbers_cm⁻¹": [732, 555, 422], "highest_filled_Kohn–Sham_level,_where_it's_over_the_valence_edge_and_lies_at_the_defect,_from_the_conduction_edge_eV": {"r²SCAN": -0.95, "HSE06": -1.9, "DD-PBE0": -2.96, "HISS": -2.68, "HSE06, relaxed": -1.97}, "formation_energy_eV": {"r²SCAN": 4.12, "HSE06": 3.87, "DD-PBE0": 3.45, "HISS": 3.71, "HSE06, relaxed": 3.83}, "of_which_the_images'_correction_in_r²SCAN_eV": 0.13, "to_add_for_a_free_energy_eV": {"against": "1 bar of N₂ and 0.2 bar of O₂", "100 °C": -0.05}}], "between_the_charges'_forms_in_r²SCAN_Å": {"+1 and 0": 1.0, "+1 and −1": 0.8, "0 and −1": 0.3}, "levels_from_the_conduction_edge_eV": {"(+1/−1)": {"r²SCAN": -0.84, "HSE06": -1.06, "DD-PBE0": -1.54, "HISS": -1.5}, "(+1/0)": {"r²SCAN": -0.95, "HSE06": -1.04, "DD-PBE0": -1.57, "HISS": -1.65}, "(0/−1)": {"r²SCAN": -0.73, "HSE06": -1.08, "DD-PBE0": -1.52, "HISS": -1.34, "HSE06, relaxed": -1.12}}, "those_levels_over_the_valence_edge_eV": {"(+1/−1)": {"r²SCAN": 0.62, "HSE06": 1.54, "DD-PBE0": 2.17, "HISS": 2.0}, "(+1/0)": {"r²SCAN": 0.51, "HSE06": 1.57, "DD-PBE0": 2.15, "HISS": 1.84}, "(0/−1)": {"r²SCAN": 0.72, "HSE06": 1.52, "DD-PBE0": 2.19, "HISS": 2.16, "HSE06, relaxed": 1.56}}, "correlation_energy_U,_the_second_electron's_level_less_the_first's_eV": {"r²SCAN": 0.21, "HSE06": -0.05, "DD-PBE0": 0.04, "HISS": 0.31}, "stablest_of_these_charges_at_the_conduction_edge,_before_any_hop": {"r²SCAN": "−1", "HSE06": "−1", "DD-PBE0": "−1", "HISS": "−1"}, "those_methods_agree_on_it": true, "formation_energy_of_this_site's_bare_vacancy,_before_any_settling_elsewhere,_by_charge_eV": {"+2": {"r²SCAN": 3.42, "HSE06": 3.75, "DD-PBE0": 4.74, "HISS": 4.72, "HSE06, relaxed": 3.84}, "0": {"r²SCAN": 3.74, "HSE06": 3.58, "DD-PBE0": 3.68, "HISS": 4.05, "HSE06, relaxed": 3.57}}, "energy_of_filling_it_from_½N₂,_with_electrons_at_the_conduction_edge_eV": {"from charge 0 to −1": {"r²SCAN": 0.38, "HSE06": 0.29, "DD-PBE0": -0.23, "HISS": -0.34, "HSE06, relaxed": 0.26}, "from charge +2 to −1": {"r²SCAN": 0.7, "HSE06": 0.13, "DD-PBE0": -1.29, "HISS": -1.01, "HSE06, relaxed": -0.01}}, "notes": ["At charge +1, relaxing in HSE06 led to another structure, with a move of 0.5 Å, so that has no value."], "note_on_the_runs": "A run of rough relaxations has up to four, with the time of all and the steps of the longest.", "run_times": ["rough r²SCAN relaxations of a search, in our DFT code, 25 runs (168 atoms): 76 to 3,658 s each on 4 vCPUs (AMD EPYC, Intel Xeon).", "relaxations with a learned potential, and not DFT, 2 runs (168 atoms): 8 s each on one shared H100.", "r²SCAN relaxation and single point, in our DFT code, 4 runs (168 atoms): 235 to 545 s each on 8 vCPUs (AMD EPYC, Intel Xeon).", "single points in HSE06, DD-PBE0, HISS, with the search for lower states, in our DFT code, 3 runs (168 atoms): 51 to 112 s each on one H100.", "HSE06 relaxation and single point, in our DFT code, 3 runs (168 atoms): 25 to 48 s each on one H100.", "r²SCAN force constants by finite differences, in our DFT code, 3 runs (168 atoms): 244 to 444 s each on 8 vCPUs (AMD EPYC).", "the molecule N₂ in each method, with its modes, in our DFT code (2 atoms): 175 s on 8 vCPUs (AMD EPYC).", "the molecule O₂ in each method, in our DFT code (2 atoms): 229 s on 8 vCPUs (AMD EPYC).", "rough r²SCAN relaxations of a search, in our DFT code (168 atoms): 70 s on 8 vCPUs (AMD EPYC).", "single points in HSE06, DD-PBE0, HISS, with the search for lower states, in our DFT code (168 atoms): 48 s on one H200.", "HSE06 relaxation and single point, in our DFT code (168 atoms): 26 s on one H200.", "single points in r²SCAN, HSE06, DD-PBE0, HISS, with the search for lower states, in our DFT code (168 atoms): 142 s on one H200.", "single points in HSE06, with the search for lower states, in our DFT code (168 atoms): 42 s on one H200."]}